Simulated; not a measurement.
{"formula": "MnIr", "space_group": "P4/mmm", "property": "dilute substitutional solute", "of": {"solute": "Co"}, "method": {"name": "r²SCAN supercell, relaxed in a fixed cell and corrected for its strain", "program": "dft", "known_error": "In pure non-magnetic metals, plain r²SCAN missed 22 measured heats of solution by 0.13 eV on average and up to 0.5, 32 changes of volume by 0.6 Å³ and up to 3.8, with transition metals' the worst, and 18 bindings with a vacancy by 0.07 eV and up to 0.2, and all three heats at saturation were 0.3 to 0.7 eV too high; no compound was checked; no magnet was checked in this functional."}, "notes": ["Those differ slightly, which adds to the error of any difference between the runs, and can by itself fail a check.", "One atom of Co took the place of one of Ir or Mn in an antiferromagnetic supercell of 64 atoms that repeats every 10.6 Å, and the atoms were relaxed in the fixed cell. Each of two unlike sites was calculated.", "No site between the atoms was calculated. Each relaxation kept its starting symmetry, so a lower form with less would have been missed. Zero-point motion and the entropy of vibrations are left out.", "The values leave out spin–orbit coupling.", "The remaining notes are on the crystal's structure and ground state.", "r²SCAN can give a metal moments that are too large, or that the real one lacks, and can choose the wrong order.", "r²SCAN's large moments on Mn made several metals' volumes over 5% too large in our tests."], "values": {"replaces": "Ir", "heat_of_solution_from_its_element_eV": 0.07, "chemical_potential_of_the_replaced_atom_for_that_heat_from_its_element_eV": -0.66, "heat_of_solution_at_saturation_eV": 0.16, "change_of_volume_Å3_per_solute_atom": -1.5, "solute_moment_μB": 1.7}, "structure": {"cell": {"a": 2.739, "c": 3.613}, "sites": [["Mn", "1a", 0, 0, 0], ["Ir", "1d", 0.5, 0.5, 0.5]], "relaxed_in": "r²SCAN", "starting_structure": "a measured one from the Crystallography Open Database"}, "ground_state": {"method": "r²SCAN", "program": "dft", "energy_above_hull_meV_per_atom": 0, "magnetic_order": "antiferromagnetic"}, "notes_on_the_results": {"notes": ["Its heat of solution on Ir is 0.07 eV, counted from ferromagnetic fcc Co (space group Fm-3m, lower in r²SCAN than its usual form). That is for the growth of the host that favours the solute most, with a chemical potential, counted from the element at 0 K, of −0.66 eV for Ir, in equilibrium with solid Mn₂Ir from Alexandria. It would be 0.65 eV on Mn, in the growth that favours each. At saturation the heat on Ir is 0.16 eV, with chemical potentials, counted from the elements at 0 K, of −0.07 eV for Co and −0.64 eV for Ir, in equilibrium with solid MnCo₂ from our own calculations and solid Mn₂Co from our own calculations. The higher that is, the less dissolves. r²SCAN puts the magnetic metal Co too low in energy beside many of its compounds, so a heat that is counted from it may be some tenths of an eV too high, above all where the solute loses its moment.", "Relaxing moves the nearest atoms: 8 Mn by under 0.01 Å on average; 4 Ir by 0.04 Å inwards on average. By the cell's stress and the host's bulk modulus, each atom of Co would shrink the crystal by 1.5 Å³, or 11% of a mean atom's volume. The Co has a moment of 1.73 μB. A real solute's may fluctuate or be screened, which this calculation can't show, and its size and heat depend on it."]}, "run_times": {"this_property": ["Choice of a supercell: 3 s on 16 vCPUs (Intel Xeon).", "r²SCAN single point, 3 runs (4 atoms, 3,072 k-points, spin-polarised): 15 to 18 s each on 4 vCPUs (AMD EPYC), summing to 50 s.", "r²SCAN single point, 6 runs (64 atoms, spin-polarised): from 34 s (16 k-points) to 4.3 min (192 k-points) on 16 vCPUs (AMD EPYC), summing to 11 min.", "r²SCAN relaxation in a fixed cell, 5 runs (64 atoms, 16 k-points, spin-polarised): from 41 s (3 steps) to 81 s (4 steps) on 16 vCPUs, summing to 5.2 min.", "r²SCAN relaxation in a fixed cell (64 atoms, 16 k-points, spin-polarised, 4 steps): 9.8 min on 16 vCPUs (Intel Xeon).", "Together these used 7.1 vCPU-hours.", "Its runs, timed or not, include those on the perfect crystal, but not any shared ones behind its elements' energies and its competing phases."]}}